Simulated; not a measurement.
{"formula": "KMg4Sb3", "space_group": "P4/mmm", "property": "refractive index and optical absorption", "method": {"name": "r²SCAN+rVV10 by independent particles, moved to HSE06's gap, without excitons, local fields, phonons or spin–orbit coupling", "program": "dft", "known_error": "In our tests on 54 crystals with direct gaps over 1.2 eV, it missed the refractive index measured below the gap by 3% on average, while Abbe numbers were about a quarter too high, and absorption near the edge was often only half the measured."}, "notes": ["If p, d or f levels of Sb form a band edge, spin–orbit coupling mixes them, which can brighten a weak or forbidden transition, though not one that parity forbids, and can shrink the spread between polarisations.", "The onsets share the error of HSE06's gap. In our tests on 150 semiconductors to which it gave 1 to 4 eV, HSE06 missed the measured gap by 0.3 eV on average, and was up to about 1 eV too narrow in ionic ones.", "The remaining notes are on the crystal's structure and ground state.", "Without spin–orbit coupling, a narrow gap in r²SCAN+rVV10 of a compound of Sb, Te, Hg or Tl can be too wide as well as too narrow."], "caution": "Some of these results are doubtful; see the notes after them.", "values": {"refractive_index_at_long_wavelengths": 2.93, "electronic_permittivity": 8.61, "refractive_index_at_589_nm": 3.46, "refractive_index_at_589_nm_by_polarisation": {"across c": 3.38, "along c": 3.62}, "birefringence_at_long_wavelengths": 0.079, "birefringence_at_589_nm": 0.242, "abbe_number": null, "onset_of_direct_absorption_at_1_per_μm_eV": 1.82, "onset_above_band_gap_eV": 0.65, "onset_of_direct_absorption_at_10_per_μm_eV": 2.66, "direct_absorption_at_589_nm_per_μm": 0.86, "efficiency_of_an_ideal_solar_cell_0.5_μm_thick_by_direct_absorption_percent": 12.9}, "structure": {"cell": {"a": 4.672, "c": 11.01}, "sites": [["K", "1a", 0, 0, 0], ["Mg", "4i", 0, 0.5, 0.334], ["Sb", "1b", 0, 0, 0.5], ["Sb", "2h", 0.5, 0.5, 0.192]], "relaxed_in": "r²SCAN+rVV10", "starting_structure": "a calculated one from the Alexandria database"}, "ground_state": {"method": "r²SCAN+rVV10", "program": "dft", "energy_above_hull_meV_per_atom": 8, "magnetic_order": "none"}, "notes_on_the_results": {"notes": ["Every transition is moved up by 0.19 eV, which makes the least direct gap 1.53 eV, as in HSE06. The band gap in HSE06 is 1.16 eV, and without phonons nothing is absorbed between the two.", "The transition across r²SCAN+rVV10's least direct gap, at Γ, is weak: its Kane energy 2|p|²/m is 0.04 eV, as a mean over polarisations (0.00 across c and 0.12 along c). The first transition at that point whose mean Kane energy is 1 eV or more lies 0.77 eV higher.", "Some polarisation reaches 1 per μm at 1.79 eV, and at 2.30 eV all of them do, a spread of 0.51 eV. By axis, it is first reached at 1.79 eV across c and 2.30 eV along c. In between, the strongest absorption falls back to 1.0 per μm, at 2.22 eV.", "Up to 9 eV, the mean ε₂, smoothed by 0.1 eV, has a peak of 23 at 3.8 eV.", "Light of 589 nm lies above the direct gap, so the index there is the real part of a complex one, which we haven't tested and which can change fast with the wavelength. The mean index rises by 0.6972 from 656 to 486 nm, for an Abbe number of 3.5, which doesn't count, since the crystal absorbs at or near those wavelengths.", "Sunlight (AM1.5G) offers 41.8 mA/cm² above the band gap of 1.16 eV, of which a film 500 nm thick on a mirror, with no reflection at its front, absorbs 16.5 by direct transitions. With only the radiative loss of a perfect absorber with that gap, a film's efficiency would be 12.9%. With so indirect a gap a real film also absorbs with a phonon's help, as silicon does, and could be far more efficient.", "Spin–orbit coupling, which is left out, narrows the least direct gap by 0.15 eV, and may move the onsets by as much. The absorption at 589 nm could then be much stronger."]}, "run_times": {"this_property": ["HSE06 single point with band energies (8 atoms, 64 k-points, bands at 4 k-points): 11 s on 16 vCPUs (AMD EPYC).", "r²SCAN+rVV10 single point with independent-particle optics (8 atoms, 128 k-points, 90 bands, k·p interpolation between the k-points): 77 s on 4 vCPUs (Intel Xeon).", "r²SCAN+rVV10 single point with independent-particle optics (8 atoms, 128 k-points, 1 k-point for the optics, 14 empty bands): 18 s on 4 vCPUs (Intel Xeon).", "Together these used 9.3 vCPU-minutes."]}}